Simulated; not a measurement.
{"formula": "MoB", "space_group": "Cmcm", "property": "vacancy", "of": {"defect": "Mo vacancy", "charge": 0}, "method": {"name": "r²SCAN supercell, relaxed in a fixed cell", "program": "dft", "known_error": "In 25 pure metals the vacancy's energy was 0.3 eV from the measured one on average and up to 1.1 eV off; no alloy or metallic compound was checked, and of magnetic compounds only two oxides, whose O vacancies were 0.3 and 0.9 eV too high."}, "notes": ["It is in a supercell of 72 atoms that repeats every 9.4 Å.", "In the compound the chemical potential of Mo is at most its element's, and wherever it is lower, the vacancy costs less by as much.", "The remaining notes are on the crystal's structure and ground state.", "A real form can lie above another if it is made at high pressure or temperature. DFT can also misrank two forms, as r²SCAN puts rutile above anatase, and hcp Co above bcc."], "values": {"formation_energy_with_its_atom_put_in_its_element_eV": 2.16, "the_same_with_no_atom_moved_eV": 2.39, "element_as": "bcc Mo (space group Im-3m)", "change_of_net_moment_muB": 0.0}, "structure": {"cell": {"a": 3.147, "b": 8.493, "c": 3.083}, "sites": [["Mo", "4c", 0, 0.1444, 0.25], ["B", "4c", 0, 0.4402, 0.25]], "relaxed_in": "r²SCAN", "starting_structure": "a calculated one from the Materials Project"}, "ground_state": {"method": "r²SCAN", "program": "dft", "energy_above_hull_meV_per_atom": 12, "magnetic_order": "none"}, "notes_on_the_results": {"notes": ["Relaxing moves the nearest atoms: 7 B by up to 0.12 Å inwards.", "A learned potential (PET-OMat) gave DFT its first guess, and found no other low minimum by pushing the atoms around this vacancy.", "The remaining notes are on the crystal's structure and ground state.", "The crystal lies 12 meV per atom above another structure of this formula, a measured one (COD 9008953) in space group I4_1/amd."]}, "run_times": {"this_property": ["The learned potential PET-OMat, relaxations of a supercell with a vacancy (71 atoms, 1 defect position): 42 s on 16 vCPUs (AMD EPYC).", "r²SCAN relaxation in a fixed cell, 2 runs (3×3×3 k-mesh): 91 s (72 atoms, 4 steps) and 1.8 min (71 atoms, 5 steps) on 16 vCPUs (AMD EPYC).", "r²SCAN single point, 5 runs: from 16 s (4 atoms, 3,780 k-points) to 5.2 min (71 atoms, 210 k-points) on 16 vCPUs (AMD EPYC), summing to 12 min.", "r²SCAN single point (4 atoms, 486 k-points): 10 s on 4 vCPUs (AMD EPYC).", "Together these used 4.2 vCPU-hours.", "Its runs, timed or not, include those on the perfect crystal, but not any shared ones behind its element's energy."]}}